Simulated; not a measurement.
{"formula": "Na4YbGe2Se6", "space_group": "C2", "property": "orbital make-up of the electronic states", "method": {"name": "r²SCAN, with Löwdin's projections of the states", "program": "our DFT code", "known_error": "In our tests on 61 crystals, our DFT code and VASP agreed within 0.05 eV on a centre and 1 point on a share nine times in ten, but another choice of orbitals often changes a share by 10 to 60% of itself, and typically moves a centre by 0.1 eV, or by 0.3 for an early metal's d and 0.7 for a metal's p."}, "notes": ["Our DFT code projects the states on free atoms' orbitals, made orthogonal by Löwdin's method, and our own script averages over energy, so counts and shares are approximate.", "A shell's centre is the mean energy of the middle 80% of its filled states, over all its element's atoms, and its marks are the means around their 10% and 90% points. Its count includes its share of the bonds, so a formally empty shell has one too.", "Energies are from the valence-band top, and states are counted down to −12 eV, or −17 for Yb 5d, Ge 4s, Ge 4p and Se 4p. A shell may have gaps between its marks, so its centre is a mean and needn't be a level. Weight in a distant band can pull a mark far out, and the centre too.", "The shares of the highest filled and the lowest empty state are means over any states that are degenerate with them. Those within 0.3 eV can differ, since a flatter band nearby can outweigh that state.", "The rest of the states lies in shells that aren't named, such as most elements' outer s, or in no orbital, as between the atoms. Most metals' empty p shells aren't projected on, so their neighbours' counts and shares take in part of that weight.", "The d shell of Yb is wide enough to take in part of the neighbours' states, so its weight in the filled states can be too high.", "These states are calculated without spin–orbit coupling, which would split Se 4p and Yb 4f, and could mix or swap the make-up of the band edges.", "The remaining notes are on the crystal's structure and ground state.", "r²SCAN binds trivalent Yb too weakly, by about 0.6 eV for each Yb atom beyond its usual error, and divalent YbCl₂ by 0.4, in our tests against measurement.", "r²SCAN puts ytterbium's filled 4f states too high, so the real gap may be much wider than r²SCAN's.", "The ground state's two gaps alone don't show whether spin–orbit coupling has inverted the bands.", "With spin–orbit coupling a gap in r²SCAN is usually too narrow, unless the bands are inverted, so it needn't be nearer the real one than the gap without."], "values": {"filled_shells": {"Yb 5d": {"electrons_per_atom": 1.5, "centre_eV": null, "lower_mark_eV": null, "upper_mark_eV": -2.8}, "Yb 4f": {"electrons_per_atom": 13.8, "centre_eV": -0.04, "lower_mark_eV": -0.1, "upper_mark_eV": 0.0}, "Ge 4s": {"electrons_per_atom": 1.3, "centre_eV": -10.78, "lower_mark_eV": -15.2, "upper_mark_eV": -6.5}, "Ge 4p": {"electrons_per_atom": 2.3, "centre_eV": null, "lower_mark_eV": null, "upper_mark_eV": -3.3}, "Se 4p": {"electrons_per_atom": 4.8, "centre_eV": -3.7, "lower_mark_eV": -5.9, "upper_mark_eV": -2.5}}, "shares_within_0.3_eV_of_the_valence_band_top_percent": {"Yb 4f": 98, "Se 4p": 1}, "shares_within_0.3_eV_of_the_conduction_band_bottom_percent": {"Se 4p": 48, "Ge 4s": 29, "Yb 4f": 5, "Ge 4p": 1, "Yb 5d": 1, "the rest": 15}, "shares_of_the_highest_filled_state_percent": {"Yb 4f": 98, "Se 4p": 1}, "shares_of_the_lowest_empty_state_percent": {"Se 4p": 42, "Ge 4s": 27, "Yb 4f": 14, "Ge 4p": 1, "the rest": 16}}, "structure": {"cell": {"a": 7.054, "b": 12.195, "c": 7.922, "beta": 107.17}, "sites": [["Na", "2a", 0, 0, 0], ["Na", "2a", 0, 0.3207, 0], ["Na", "2a", 0, 0.6531, 0], ["Na", "2b", 0, 0.1586, 0.5], ["Yb", "2b", 0, 0.4906, 0.5], ["Ge", "4c", 0.052, 0.8253, 0.6589], ["Se", "4c", 0.2325, 0.6597, 0.7451], ["Se", "4c", 0.2407, 0.8323, 0.2523], ["Se", "4c", 0.2462, 0.4832, 0.2547]], "relaxed_in": "r²SCAN", "starting_structure": "a guess, made by putting other elements into another crystal's structure, and relaxing or resizing it with learned potentials"}, "ground_state": {"method": "r²SCAN", "program": "our DFT code", "energy_above_hull_meV_per_atom": 13, "magnetic_order": "none"}, "notes_on_the_results": {"notes": ["Part of Yb 5d lies far down, among the s bands, which pull its lower mark down to −14.5 eV, and can pull its centre too, which comes out at −6.45 eV, so neither is given as a value.", "Part of Ge 4p lies far down, among the s bands, which pull its lower mark down to −14.1 eV, and can pull its centre too, which comes out at −6.62 eV, so neither is given as a value."]}, "run_times": {"this_property": ["Our DFT code, r²SCAN single point with density of states (13 atoms, 100 k-points, 800-point k-mesh for the density of states): 1.9 min on 16 vCPUs (Intel Xeon)."]}}